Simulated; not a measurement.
{"formula": "La4O4BrCl3", "space_group": "P4mm", "property": "orbital make-up of the electronic states", "method": {"name": "r²SCAN, with Löwdin's projections of the states", "program": "our DFT code", "known_error": "In our tests on 61 crystals, our DFT code and VASP agreed within 0.05 eV on a centre and 1 point on a share nine times in ten, but another choice of orbitals often changes a share by 10 to 60% of itself, and typically moves a centre by 0.1 eV, or by 0.3 for an early metal's d and 0.7 for a metal's p."}, "notes": ["Our DFT code projects the states on free atoms' orbitals, made orthogonal by Löwdin's method, and our own script averages over energy, so counts and shares are approximate.", "A shell's centre is the mean energy of the middle 80% of its filled states, over all its element's atoms, and its marks are the means around their 10% and 90% points. Its count includes its share of the bonds, so a formally empty shell has one too.", "What a shell has below the lowest energy that is counted, as in the 2s bands of N, O and F, is left out, so its count can be short.", "Energies are from the valence-band top, and states are counted down to −12 eV. A shell may have gaps between its marks, so its centre is a mean and needn't be a level. Weight in a distant band can pull a mark far out, and the centre too.", "The shares of the highest filled and the lowest empty state are means over any states that are degenerate with them. Those within 0.3 eV can differ, since a flatter band nearby can outweigh that state.", "The rest of the states lies in shells that aren't named, such as most elements' outer s, or in no orbital, as between the atoms. Most metals' empty p shells aren't projected on, so their neighbours' counts and shares take in part of that weight.", "The d shell of La is wide enough to take in part of the neighbours' states, so its weight in the filled states can be too high.", "The f shell of La is empty in the free atom, so its count is mixed in from other states, and its weight in the filled states depends much on the projection.", "r²SCAN puts the empty f levels of La too low, so their share of the lowest empty states can be too high.", "These states are calculated without spin–orbit coupling, which would split Br 4p.", "The remaining notes are on the crystal's structure and ground state.", "The gap in r²SCAN is typically 20 to 30% too narrow, by our tests."], "structure": {"cell": {"a": 4.124, "c": 14.239}, "sites": [["La", "1a", 0, 0, 0], ["La", "1a", 0, 0, 0.4871], ["La", "1b", 0.5, 0.5, 0.1696], ["La", "1b", 0.5, 0.5, 0.6571], ["O", "2c", 0.5, 0, 0.0855], ["O", "2c", 0.5, 0, 0.5727], ["Br", "1a", 0, 0, 0.7639], ["Cl", "1a", 0, 0, 0.2656], ["Cl", "1b", 0.5, 0.5, 0.3938], ["Cl", "1b", 0.5, 0.5, 0.9049]], "relaxed_in": "r²SCAN", "starting_structure": "a calculated one from the Materials Project"}, "values": {"filled_shells": {"La 5d": {"electrons_per_atom": 1.2, "centre_eV": -1.87, "lower_mark_eV": -2.9, "upper_mark_eV": -0.8}, "La 4f": {"electrons_per_atom": 0.2, "centre_eV": -0.96, "lower_mark_eV": -2.1, "upper_mark_eV": -0.3}, "O 2p": {"electrons_per_atom": 4.7, "centre_eV": -1.15, "lower_mark_eV": -2.3, "upper_mark_eV": -0.3}, "Br 4p": {"electrons_per_atom": 5.4, "centre_eV": -1.4, "lower_mark_eV": -2.7, "upper_mark_eV": -0.4}, "Cl 3p": {"electrons_per_atom": 5.5, "centre_eV": -1.81, "lower_mark_eV": -2.9, "upper_mark_eV": -0.6}}, "shares_within_0.3_eV_of_the_valence_band_top_percent": {"O 2p": 63, "Cl 3p": 16, "Br 4p": 12, "La 4f": 3, "La 5d": 2, "the rest": 3}, "shares_within_0.3_eV_of_the_conduction_band_bottom_percent": {"La 4f": 50, "La 5d": 39, "the rest": 10}, "shares_of_the_highest_filled_state_percent": {"O 2p": 49, "Cl 3p": 25, "Br 4p": 20, "La 5d": 2, "La 4f": 2, "the rest": 2}, "shares_of_the_lowest_empty_state_percent": {"La 5d": 45, "La 4f": 43, "the rest": 12}}, "ground_state": {"method": "r²SCAN", "program": "our DFT code", "energy_above_hull_meV_per_atom": 3, "magnetic_order": "none"}, "run_times": {"this_property": ["Our DFT code, r²SCAN single point with density of states (12 atoms, 108 k-points, 784-point k-mesh for the density of states): 50 s on 16 vCPUs (Intel Xeon)."]}}